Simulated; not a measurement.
{"formula": "Ba2Au3InGa4", "space_group": "P-4m2", "property": "optical response and colour of a metal", "method": {"name": "r²SCAN", "program": "dft", "known_error": "In our tests on 21 metals, its reflectance near 633 nm missed the measured one by 4 percentage points in the median, but by 19 to 28 in copper, TiN and AuAl₂, and in an earlier test by 38 in VN."}, "notes": ["The spectrum is that of independent particles, without local fields or spin–orbit coupling. The free electrons' damping isn't calculated, but taken as 0.1 eV. The transitions between bands are smeared by 0.1 eV, and their lifetimes, which would smooth peaks and dips, are left out.", "A reflectance is a flat surface's at normal incidence, and the colour is that of its mirror reflection in daylight. They and ε are means over polarisations. The film is free-standing and has that mean ε, and the sunlight is AM1.5G. The sphere is far smaller than the wavelength, and a value for a range is a mean over photon energy.", "r²SCAN puts the filled d bands of Au too high, so any transitions from them begin too low, in a true metal by some tenths of an eV.", "The lowest plasmon is taken as the first energy at which ε₁ rises through zero with an ε₂ under 2, or under 5 if that zero is sharp. The strongest peak of energy loss can lie far higher. Over 8 eV ε₁ often grazes zero, so the plasmon can be many eV wide, and another zero could have counted. Its energy hasn't been tested against measurement."], "values": {"unscreened_plasma_energy_of_free_electrons_eV": 4.49, "least_unscreened_plasma_energy_over_polarisations_eV": 3.4, "polarisation_of_plasmon_and_onset": "across c", "lowest_plasmon_eV": 11.05, "interband_onset_eV": null, "reflectance_percent": {"450 nm": 50, "550 nm": 61, "633 nm": 61, "650 nm": 60}, "permittivity_at_633_nm": {"ε1": -6.1, "ε2": 21}, "interband_ε2": {"0.5 eV": 62, "0.75 eV": 33, "1 eV": 24, "1.25 eV": 24, "1.5 eV": 21, "2 eV": 21, "3 eV": 10, "5 eV": 5.8}, "plasmonic_quality_−ε1/ε2_at_633_nm": 0.29, "colour_CIELAB": {"L*": 82, "a*": -1, "b*": 10, "C*": 10}, "sunlight_absorbed_by_an_opaque_piece_percent": 38, "daylight_through_a_10_nm_film_percent": 28, "width_of_hyperbolic_range_eV": 0.0, "absorption_of_a_small_sphere_in_water_um2_per_um3": {"400 to 700 nm": 20, "700 to 1350 nm": 5.9}, "mean_interband_ε2_from_800_to_2500_nm": 30}, "structure": {"cell": {"a": 4.596, "c": 11.066}, "sites": [["Ba", "2g", 0, 0.5, 0.2566], ["Au", "1a", 0, 0, 0], ["Au", "2g", 0, 0.5, 0.62], ["In", "1b", 0.5, 0.5, 0], ["Ga", "1c", 0.5, 0.5, 0.5], ["Ga", "1d", 0, 0, 0.5], ["Ga", "2g", 0, 0.5, 0.8595]], "relaxed_in": "r²SCAN", "starting_structure": "a calculated one from the Alexandria database"}, "ground_state": {"method": "r²SCAN", "program": "dft", "energy_above_hull_meV_per_atom": 16, "magnetic_order": "none"}, "notes_on_the_results": {"notes": ["The free electrons' plasma energy is 4.49 eV (4.9 across c and 3.4 along c). The plasmon is given for light polarised across c, where the crystal conducts best. With the transitions between bands, the lowest plasmon lies at 11.05 eV, where that polarisation's ε₁ rises through zero and ε₂, with the free electrons' part, is 1.1.", "For light polarised across c, the ε₂ of the transitions between bands is already over 1 at 0.3 eV, the lowest energy that is looked at, so no onset is given. A clear window, in which it stays under 1 just above the plasmon, is looked for only where the plasmon lies under 5 eV.", "At 633 nm, depending on the polarisation, it reflects 62% across c and 58% along c, a contrast of 3 points by the unrounded values.", "The absorption of a small sphere of it in water has no strong, clear peak between 0.5 and 5 eV, but rises to 83 μm² per μm³ by 5 eV. The sphere's plasmon needs ε₁ near −3.5 and a small ε₂.", "From 3.38 eV to 3.79 eV, ε₁ is negative for one polarisation and positive for another, and that is the widest of several such stretches. But to count as hyperbolic it has to be larger in size than ε₂ in both, and no such range is 0.05 eV wide. Within that stretch it comes nearest at 3.68 eV, where ε is −3.9 + 7.1i across c and 1.3 + 11i along c."]}, "run_times": {"this_property": ["r²SCAN single point with independent-particle optics (10 atoms, 256 k-points, 128-point k-mesh for the optics, 150 bands, k·p interpolation between the k-points): 2.3 min on 4 vCPUs (AMD EPYC)."]}}